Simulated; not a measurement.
{"formula": "NiSi", "space_group": "Pnma", "property": "optical response and colour of a metal", "method": {"name": "r²SCAN", "program": "dft", "known_error": "In our tests on 21 metals, its reflectance near 633 nm missed the measured one by 4 percentage points in the median, but by 19 to 28 in copper, TiN and AuAl₂, and in an earlier test by 38 in VN."}, "notes": ["The spectrum is that of independent particles, without local fields or spin–orbit coupling. The free electrons' damping isn't calculated, but taken as 0.1 eV. The transitions between bands are smeared by 0.1 eV, and their lifetimes, which would smooth peaks and dips, are left out.", "A reflectance is a flat surface's at normal incidence, and the colour is that of its mirror reflection in daylight. They and ε are means over polarisations. The film is free-standing and has that mean ε, and the sunlight is AM1.5G. The sphere is far smaller than the wavelength, and a value for a range is a mean over photon energy.", "The lowest plasmon is taken as the first energy at which ε₁ rises through zero with an ε₂ under 2, or under 5 if that zero is sharp. The strongest peak of energy loss can lie far higher. Over 8 eV ε₁ often grazes zero, so the plasmon can be many eV wide, and another zero could have counted. Its energy hasn't been tested against measurement."], "caution": "The crystal's structure or ground state is in some doubt; see the notes after the results.", "structure": {"cell": {"a": 5.105, "b": 3.353, "c": 5.559}, "sites": [["Ni", "4c", 0.0079, 0.25, 0.1888], ["Si", "4c", 0.1787, 0.25, 0.584]], "relaxed_in": "r²SCAN", "starting_structure": "a measured one from the Crystallography Open Database"}, "values": {"unscreened_plasma_energy_of_free_electrons_eV": 5.41, "least_unscreened_plasma_energy_over_polarisations_eV": 4.96, "polarisation_of_plasmon_and_onset": "along a", "lowest_plasmon_eV": 20.93, "interband_onset_eV": null, "reflectance_percent": {"450 nm": 46, "550 nm": 51, "633 nm": 49, "650 nm": 49}, "permittivity_at_633_nm": {"ε1": 7.6, "ε2": 20}, "interband_ε2": {"0.5 eV": 16, "0.75 eV": 15, "1 eV": 11, "1.25 eV": 12, "1.5 eV": 15, "2 eV": 20, "3 eV": 13, "5 eV": 16}, "colour_CIELAB": {"L*": 77, "a*": -4, "b*": 4, "C*": 5}, "sunlight_absorbed_by_an_opaque_piece_percent": 47, "daylight_through_a_10_nm_film_percent": 22, "width_of_hyperbolic_range_eV": 0.0, "absorption_of_a_small_sphere_in_water_um2_per_um3": {"400 to 700 nm": 14, "700 to 1350 nm": 7.5}, "mean_interband_ε2_from_800_to_2500_nm": 13}, "measured": ["Measured: plasma energy 3.8 eV (Drude fit to optical constants)."], "ground_state": {"method": "r²SCAN", "program": "dft", "energy_above_hull_meV_per_atom": 0, "magnetic_order": "none"}, "notes_on_the_results": {"notes": ["The free electrons' plasma energy is 5.41 eV (5.7 along a, 5.5 along b and 5.0 along c). The plasmon is given for light polarised along a, where the crystal conducts best. That polarisation's ε₁ first rises through zero at 1.29 eV, but with an ε₂ of 12 that is too damped to count as a plasmon. The lowest zero that is sharp, or has little loss, is the plasmon at 20.93 eV.", "Up to 8 eV, the mean ε₂ of the transitions between bands has local peaks of 20 at 2.2 eV and 16 at 5.0 eV. For light polarised along a, the ε₂ of the transitions between bands is already over 1 at 0.3 eV, the lowest energy that is looked at, so no onset is given. A clear window, in which it stays under 1 just above the plasmon, is looked for only where the plasmon lies under 5 eV.", "At 633 nm, depending on the polarisation, it reflects 46% along a, 52% along b and 50% along c, a contrast of 6 points.", "Between 0.5 and 5 eV, a small sphere of it in water absorbs with its most prominent peak at 1.17 eV, where its cross-section for each volume is 9.3 μm² per μm³ and ε is −3.9 + 11i for the polarisation that absorbs most. By 5 eV that cross-section has risen further, to 32. The sphere's plasmon needs ε₁ near −3.5 and a small ε₂.", "From 5.04 eV to 5.22 eV, ε₁ is negative for one polarisation and positive for another, and that is the widest of several such stretches. But to count as hyperbolic it has to be larger in size than ε₂ in both, and no such range is 0.05 eV wide. Within that stretch it comes nearest at 5.07 eV, where ε is 0.75 + 14i along a, 0.30 + 14i along b and −0.94 + 19i along c.", "The remaining notes are on the crystal's structure and ground state.", "Learned potentials relaxed some other structures of this formula and put them higher, and DFT didn't calculate them, so one may still be lower."]}, "run_times": {"this_property": ["r²SCAN single point with independent-particle optics (8 atoms, 616 k-points, 52 empty bands): 25 min on 4 vCPUs (AMD EPYC)."]}}